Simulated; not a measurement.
{"fragment": "RhCl(CO)2", "formula": "RhC2O2Cl", "covered_by": "Si*, 4 in the cell, or 3.7 a nm²", "face": "Rh(211)", "about": "Part of a network of reactions for the thermal atomic layer deposition of Rh on itself. The slab was cut from the crystal at rev-vdW-DF2's lattice (a = 3.811 Å), and is 8.4 Å thick, with its lowest 50% of atoms held. It has (111) terraces three atoms wide, between (100) steps. In rev-vdW-DF2's tests of this slab with Cl, CO and an adatom, a finer k-mesh than the energies' moved an energy of adsorption by up to 0.02 eV (1.3%), a wider cell (where the site was the same) by 0.006 eV (0.4%), and more held layers by 0.03 eV (1.7%), where the percentages are of those energies' mean size. The clean slab has no moment in rev-vdW-DF2, but r²SCAN+rVV10 has a magnetic state that is 2 meV an atom lower, which isn't used.", "method": "Plane-wave PAW DFT in our DFT code. rev-vdW-DF2 made the structures and vibrations, from starts that learned potentials proposed, and r²SCAN+rVV10, optB88-vdW and RPBE are single points on those structures. optB88-vdW is close kin to rev-vdW-DF2, so their agreement shows little. RPBE has no dispersion, so it binds large fragments too weakly, to the slab and to each other. A star marks what is adsorbed. Energies are electronic, with no zero-point energy unless they say so. PET-MAD ran with D3 dispersion. The slab is Rh72, with its lowest 36 atoms held, in a cell of 1.07 nm² by 25 Å, with a dipole correction. Its k-mesh is 2×2 shifted for structures and 3×3 for energies, which are extrapolated from a Gaussian smearing of 0.2 eV. Each energy had a search for lower electronic states. rev-vdW-DF2's also tested for a magnet, and the other methods have spin only where it found one. In a bond or a structure the slab's atoms are marked (s) and the layer's (l), and z is from the slab's highest atom under the layer alone. Atoms count as bonded within 1.22 times the sum of their covalent radii plus 0.1 Å, and hollows of different stacking aren't told apart. Wavenumbers are with the slab held still, so by the reduced mass the stretch of a bond to one of its atoms is too low, by up to about half where that atom is much the lighter. The layer is held still too, so the stretch of a heavy atom's bond to one of its light atoms can be several times too low. The layer serves as the surface. Its atoms stay near their places in the lowest arrangement found in which all touch the slab, and none of the slab's moves by over about 1.8 Å. Each energy is taken against that layer alone. Whatever the equation names is added to the whole layer. Whether such a layer would form, or last at a process's temperature, isn't tested here.", "the_layer_alone_in_rev-vdW-DF2": {"copies_by_their_bonds": {"Si to 5 Rh": 4}, "contacts_of_bonding_length_between_copies": {"Si–Si": 2}}, "known_errors": ["Against 9 binding energies of H, O and small molecules on Ru, Rh and Ir, derived from measurements, the mean absolute error was 0.33 eV (29% of the mean size) in rev-vdW-DF2, 0.49 (43%) in r²SCAN+rVV10, 0.33 (29%) in optB88-vdW and 0.29 (25%) in RPBE. In rev-vdW-DF2, all of them were too strong. RPBE's error is mostly that of NH₃ and two alkanes, which it binds too weakly or not at all. In rev-vdW-DF2, 7 differences between them of over 0.2 eV (0.61 on average) were 25% off, and 100% had the right sign. So rev-vdW-DF2 missed our pass mark (0.2 eV and 25%, with differences under 50% off and 85% right in sign). Trends between faces are barely tested. No measured case had a halogen, a precursor or a large ligand, or was on Mo or a compound.", "In all 26 whole reactions that were checked against tabulated enthalpies (of metal halides, carbonyls and RuO₄), all four methods put the way from the gaseous precursor to the film too far uphill, by a mean 1.6 to 1.9 eV a molecule (47% to 57% of the mean size). Their spread doesn't show this error, and how it's shared among the steps is unknown.", "That check is of clean faces. Among spectators only two values were checked, water's binding among O on Ru and CO's barrier to burning among O on Rh (with 0.44 of a layer, against the measured 0.5), and the mean absolute error was 0.18 eV (20% of the mean size) in rev-vdW-DF2, 0.33 (37%) in r²SCAN+rVV10, 0.18 (21%) in optB88-vdW and 0.27 (30%) in RPBE. These are too few for a pass.", "A lower arrangement may exist. A fragment that is no step's reactant has seldom had such a start.", "Of 161 random states and tops on covered faces, a search twice as long from another seed found one lower by over 0.1 eV for 29 (18%), by 1.12 eV at most, and only a higher one for 25. It found one for 1 of the 2 that had none.", "In 14 random cases with no spin in the narrower cells, VASP's r²SCAN+rVV10 gave the saddles' heights over their two ends within 0.008 eV of this program's on average (1.0% of their mean size), and 0.04 eV at worst."], "search": "The learned potential PET-MAD relaxed 112 starts, and then 96 changes to the lowest. The starts brought the free molecule down onto the layer, and as that could bond its centre to the surface, 72 more were docked. Another learned potential relaxed the lowest again, with more starts. DFT relaxed 5 of the proposed structures.", "reaction": "RhCl(CO)2(g) → RhCl(CO)2*", "its_energy_eV": {"covered": {"rev-vdW-DF2": -4.48, "r²SCAN+rVV10": -5.11, "optB88-vdW": -4.36, "RPBE": -2.84, "range": "2.27 eV, 54% of their mean size (0.75 eV without RPBE)", "signs": "agree"}}, "in_rev-vdW-DF2": {"bonded": "Rh to 2 Rh and 2 Si; C to 3 Rh; Cl to 2 Rh", "bonds_to_the_slab_Å": {"Rh1–Si(l)": [2.31, 2.34], "Rh1–Rh(s)": [2.83, 2.91], "C4–Rh(s)": [2.0, 2.02, 2.25], "Cl6–Rh(s)": [2.42, 2.62]}, "own_bonds_Å": {"Rh1–C2": 1.87, "C2–O3": 1.15, "C4–O5": 1.21, "Rh1–Cl6": 2.74}, "bader_charge_e": -1.16, "bader_charges_e": {"Rh1": -0.2, "C2": 0.99, "O3": -1.09, "C4": 0.65, "O5": -1.08, "Cl6": -0.42}, "work_function_eV": {"the_layer_alone": 5.2, "with_it": 5.47}, "wavenumbers_cm-1": "48 57 66 96 118 129 148 171 196 207 287 378 397 429 443 473 1598 2018", "structure_Å": "Rh1 0.00 0.00 1.60; C2 -0.74 -0.60 3.21; O3 -1.21 -1.03 4.17; C4 2.59 0.56 1.07; O5 2.35 0.32 2.23; Cl6 0.21 2.72 1.87; Rh(s) -0.36 1.65 -0.77; Rh(s) 1.73 -0.10 -0.63; Si(l) 0.21 -2.03 0.45; Si(l) -1.96 -0.27 0.42; Rh(s) 2.20 2.59 0.18; Rh(s) 4.28 0.78 0.01; Rh(s) 0.04 4.24 -0.01"}, "notes": ["So that value says nothing of the layer's effect, and isn't given."], "doubts": ["Some of these results are doubtful; see the notes after them."], "notes_on_the_results": {"doubts": ["RhCl(CO)2* has a ligand that touches its Rh only by another atom than the usual C, which is 2.70 Å away.", "In rev-vdW-DF2 2 of 5 starts of RhCl(CO)2* didn't stay as they were. The lowest of those became Rh(CO)2* + Cl*, 0.38 eV below the given state, which may be short-lived.", "On PET-MAD 36 of 112 starts of RhCl(CO)2* broke up, so it may split as it lands. Its state is only the lowest that stayed whole."]}, "run_times": ["a search for a fragment's layers with the learned potential PET-MAD (97 atoms): 4,339 s on 16 vCPUs (AMD EPYC).", "anneals by molecular dynamics, and relaxations with a learned potential, and not DFT (76 atoms): 45 s on one shared H100.", "relaxations with a learned potential, and not DFT, 2 runs (76 to 82 atoms): 1 to 39 s each on one shared H100.", "rev-vdW-DF2 relaxation of a slab in our DFT code, 9 runs (76 to 82 atoms): 52 to 395 s each on 16 vCPUs (AMD EPYC, Intel Xeon).", "rev-vdW-DF2 single point on a slab in our DFT code, with a search for lower electronic states, 3 runs (76 to 82 atoms): 58 to 687 s each on 16 vCPUs (AMD EPYC, Intel Xeon).", "a search for a fragment's poses with the learned potential PET-MAD (82 atoms): 1,180 s on 16 vCPUs (AMD EPYC).", "r²SCAN+rVV10 single point on a slab in our DFT code, with a search for lower electronic states, 2 runs (76 to 82 atoms): 234 to 287 s each on 16 vCPUs (AMD EPYC).", "optB88-vdW single point on a slab in our DFT code, with a search for lower electronic states, 2 runs (76 to 82 atoms): 64 to 67 s each on 16 vCPUs (AMD EPYC, Intel Xeon).", "RPBE single point on a slab in our DFT code, with a search for lower electronic states, 2 runs (76 to 82 atoms): 42 to 55 s each on 16 vCPUs (AMD EPYC).", "rev-vdW-DF2 force constants of an adsorbate by finite differences in our DFT code (82 atoms): 855 s on 16 vCPUs (Intel Xeon)."]}